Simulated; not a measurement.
{"formula": "AgNbO3", "space_group": "R3c", "property": "electric field gradients and quadrupole couplings", "method": {"name": "r²SCAN", "program": "dft", "known_error": "In our tests on 74 crystals, 83 quadrupole couplings of various elements lay typically 10% from the measured ones, and within 25% four times in five, though small ones can be far off."}, "notes": ["The gradients are for atoms at rest. Vzz is the tensor's principal value of largest size. A coupling is the size of eQVzz/h, for the isotope's tabulated quadrupole moment Q (Stone, IAEA, INDC(NDS)-0833, 2021).", "The remaining notes are on the crystal's structure and ground state.", "r²SCAN puts Cu's and Ag's filled d levels too high, so such a compound's gap is typically 0.8 to 1.5 eV too narrow, and can close."], "values": {"sites": {"Ag": {"Vzz_1e21_V_per_m2": 4.31, "asymmetry": 0.0}, "Nb": {"Vzz_1e21_V_per_m2": 2.29, "asymmetry": 0.0, "Vzz_axis": "along c", "isotope": "93Nb", "quadrupole_coupling_size_MHz": 17.7, "highest_NQR_line_MHz": 2.95}, "O": {"Vzz_1e21_V_per_m2": -1.13, "asymmetry": 0.51, "isotope": "17O", "quadrupole_coupling_size_MHz": 0.697, "highest_NQR_line_MHz": 0.2}}}, "structure": {"cell": {"a": 5.537, "c": 13.865}, "sites": [["Ag", "6a", 0, 0, 0], ["Nb", "6a", 0, 0, 0.2445], ["O", "18b", 0.001, 0.437, 0.0098]], "relaxed_in": "r²SCAN", "starting_structure": "a calculated one from the Alexandria database"}, "ground_state": {"method": "r²SCAN", "program": "dft", "energy_above_hull_meV_per_atom": 15, "magnetic_order": "none"}, "notes_on_the_results": {"notes": ["By Löwdin's projections, Nb's d orbitals hold 3.08 electrons, and dxy + dx²−y² − (dxz + dyz)/2 − dz² is +0.03, with z along the axis of Vzz. These counts move charge from anions to cations, so they compare only between sites with like neighbours, and to about 0.03 electron. A positive imbalance makes Vzz more positive, but uneven p orbitals, which aren't counted, often outweigh it.", "The remaining notes are on the crystal's structure and ground state.", "The crystal lies 15 meV per atom above another structure of this formula, one built by analogy in space group C2/m."]}, "run_times": {"this_property": ["r²SCAN single point with electric field gradients (10 atoms, 7×7×7 k-mesh): 16 s on 4 vCPUs (Intel Xeon).", "r²SCAN single point (10 atoms, 7×7×7 k-mesh): 20 s on 4 vCPUs (Intel Xeon).", "Together these used 2.4 vCPU-minutes."]}}